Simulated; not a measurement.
{"formula": "Ni3O2(BO3)", "space_group": "Pbam", "property": "Bader charges", "method": {"name": "r²SCAN+U (U = 2.4 eV on Ni), with Bader's analysis of the density", "program": "our DFT code", "known_error": "In our tests on over 100 crystals, our DFT code's and VASP's mean charges of an element differed by 0.01 e in the median, and by about 0.3 e at most, in perchlorates, where our DFT code's match a calculation with all the electrons."}, "notes": ["Sites are numbered by element in the order of the structure's list, and are given only where an element's atoms differ by 0.05 e or more.", "A Bader charge is not an oxidation state: in a salt it's usually smaller, and in an alloy it also counts how the atoms share the space.", "Our own script averages the atoms' charges, and gives any maximum of the density on a bond between two like atoms of a non-metal or metalloid to those atoms.", "Electrons between the atoms, as in an electride, count as an atom's unless the density has a maximum there.", "The remaining notes are on the crystal's structure and ground state.", "r²SCAN+U can choose the wrong magnetic order, or give one to a crystal that really has none."], "caution": "The crystal's structure or ground state is in some doubt; see the notes after the results.", "structure": {"cell": {"a": 9.059, "b": 12.252, "c": 2.95}, "sites": [["Ni", "2a", 0, 0, 0], ["Ni", "2d", 0, 0.5, 0.5], ["Ni", "4g", 0.2412, 0.3859, 0], ["Ni", "4h", 0.0003, 0.2198, 0.5], ["B", "4g", 0.2242, 0.6385, 0], ["O", "4g", 0.1232, 0.1401, 0], ["O", "4g", 0.1482, 0.7358, 0], ["O", "4g", 0.149, 0.5415, 0], ["O", "4h", 0.1101, 0.3566, 0.5], ["O", "4h", 0.117, 0.9201, 0.5]], "relaxed_in": "r²SCAN+U (U = 2.4 eV on Ni)", "starting_structure": "a calculated one from the Materials Project"}, "values": {"mean_charges_e": {"Ni": 1.4, "B": 2.41, "O": -1.32}, "charges_of_unlike_sites_e": {"Ni1": 1.37, "Ni2": 1.38, "Ni3": 1.43, "Ni4": 1.38, "O1": -1.46, "O2": -1.46, "O3": -1.48, "O4": -1.06, "O5": -1.15}, "mean_basin_volumes_Å3": {"Ni": 8.2, "B": 1.5, "O": 11.2}}, "ground_state": {"method": "r²SCAN+U", "program": "our DFT code", "energy_above_hull_meV_per_atom": 0, "magnetic_order": "ferrimagnetic"}, "notes_on_the_results": {"notes": ["The remaining notes are on the crystal's structure and ground state.", "The ground state's Fermi level lies about 1.1 eV below a gap of about 1.3 eV, with 4 holes between them for every 36 atoms.", "The crystal comes out as a metal with its U, which suits insulators: a U favours moments, and an order of charges or orbitals that would open a gap can be missed."]}, "run_times": {"this_property": ["Our DFT code, r²SCAN+U single point with Bader charges (36 atoms, 264 k-points, spin-polarised): 69 s on 16 vCPUs (AMD EPYC)."]}}